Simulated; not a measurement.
{"formula": "Ca2CuZn2P3", "space_group": "P6_3/mmc", "property": "point defect", "of": {"defect": "P vacancy", "site": ["P", "4f", "1/3", "2/3", 0.0749]}, "method": {"name": "r²SCAN supercell at one k-point, searched from several starting structures in PBEsol, corrected for its size, and set against HSE06's band edges", "program": "VASP 6.6.1, with our DFT code for the band edges and the permittivity, and pydefect 0.10.1 for the correction", "known_error": "Seven anion vacancies' levels were 0.6 eV from measured ones on average; formation energies were 0.5 eV off for Schottky and Frenkel pairs, nearly all in halides, and a like calculation of neutral oxygen vacancies was 0.8 eV off."}, "notes": ["Charges from +3 to −1 were calculated, in a supercell of 112 atoms whose images lie 10.6 Å apart. There, at one mean-value k-point, away from Γ, VASP relaxed eleven defect structures with PBEsol, and then, with r²SCAN, the best at each charge that the defect held. A relaxation stops, often at its first step in the second functional, once it is predicted to gain under 4 meV more in the first or 8 meV in the second, and that gain is counted. One that runs out of steps may have up to 50 meV left. The size correction (after Kumagai and Oba) uses a static permittivity of 16 to 20 by axis. Of two sites it is on the one that is lowest at a charge of +3, by 1.00 eV in PBEsol. Its other charges were started only there, and on another site its levels may differ."], "caution": "Some of these results are doubtful; see the notes after them.", "values": {"host_band_gap_eV": 0.88, "stable_charges": null, "transition_levels": [{"charges": "+1/0", "above_valence_band_eV": null, "below_conduction_band_eV": null}, {"charges": "0/-1", "above_valence_band_eV": null, "below_conduction_band_eV": null}], "formation_energy_with_fermi_level_at_valence_band_top_eV": {"+1": 1.65, "0": null, "-1": 2.93}, "formation_energy_with_fermi_level_in_mid_gap_eV": null, "growth_for_these_energies": {"favours_the_defect": "most", "chemical_potentials_from_elements_at_0_K_eV": {"P": -1.19}, "in_equilibrium_with": ["solid Ca₃Cu₂Zn₂P₄ from the Materials Project", "solid Cu₅Zn₈ from the Materials Project", "solid Ca₂ZnP₂ (structure by analogy)"]}, "opposite_growth": {"chemical_potentials_from_elements_at_0_K_eV": {"P": -0.15}, "in_equilibrium_with": ["solid Ca₅P₈ from the Materials Project", "solid ZnP₂ from the Materials Project", "solid Ca₂Cu₃P₄ from OQMD"], "adds_to_formation_energy_eV": 1.04}, "unpaired_electrons": {"+1": 0, "0": 1, "-1": 0}}, "structure": {"cell": {"a": 4.015, "c": 21.465}, "sites": [["Ca", "4e", 0, 0, 0.1586], ["Cu", "2c", "1/3", "2/3", 0.25], ["Zn", "4f", "1/3", "2/3", 0.5424], ["P", "2d", "1/3", "2/3", 0.75], ["P", "4f", "1/3", "2/3", 0.0749]], "relaxed_in": "r²SCAN", "starting_structure": "a measured one from the Crystallography Open Database"}, "ground_state": {"method": "r²SCAN", "program": "our DFT code", "energy_above_hull_meV_per_atom": 0, "magnetic_order": "none"}, "notes_on_the_results": {"notes": ["Aligned by the mean electrostatic potential, HSE06's valence-band top lies 0.30 eV below r²SCAN's, and its conduction-band bottom 0.14 eV above r²SCAN's, whose gap is 0.44 eV with the supercell's settings. Unless it is said below, a deep level stays put while those edges move, so its depth changes by that edge's shift.", "The charges' crossing (+1/−1) lies 0.64 eV above the valence-band top.", "At a charge of +1, its 4 nearest Zn (at first 2.42 to 2.52 Å away) move by up to 0.3 Å inwards, and its 3 nearest Ca (at first 2.93 Å away) move about 0.1 Å outwards. At a charge of −1, its 4 nearest Zn (at first 2.42 to 2.52 Å away) move by 0.1 to 0.3 Å inwards, and its 3 nearest Ca (at first 2.93 Å away) move about 0.05 Å inwards. At a charge of 0 the defect has the localised electron. 19% of its orbital is on one Zn, with 11% on another Zn nearby. The first Zn's 3 bonds to P, of 2.42 Å, lengthen by between 0.04 and 0.12 Å. The Zn moves 0.23 Å relative to those neighbours.", "The following capture's numbers are only for information, and aren't settled, since the energy of one of its two charges isn't. At a charge of 0 the defect can capture a hole from the valence-band top, which frees 0.50 eV. The atoms then move, by 2.7 amu^½ Å in mass-weighted distance, and give 0.29 eV to phonons, so the emission peaks at 0.21 eV. Of that relaxation, 0.04 eV is the correction for the cell's size, mostly for the ions' polarisation beyond it. The motion and its forces are only those within the cell. By the forces that set off that motion, the phonons' mean energy is 27 meV, and so the Huang–Rhys factor is 11. That makes the band 0.21 eV wide at half its height in the cold, and 0.30 eV at 300 K. The two states' parabolas cross 0.04 eV up, which is the classical barrier to capture without light. Any error in HSE06's gap passes into these energies.", "At a charge of 0 the electron is loosely trapped. In our tests such ones came out up to 1.1 eV deeper than in HSE06, so that charge's energy and levels aren't settled. That charge may be the lowest in mid-gap, so the energy there isn't settled.", "These numbers aren't settled, and are only for information. The charges that came out stable are +1, 0 and −1. With the Fermi level at the valence-band top, the formation energy came out at 2.14 eV at a charge of 0. A localised carrier's energy is from an orbital of the distorted cell without it, and moves with its band edge from r²SCAN to HSE06. Counted from the valence-band top, the runs put the level (+1/0) at 0.50 eV and the level (0/−1) at 0.79 eV. In mid-gap the formation energy came out at 2.09 eV.", "The remaining notes are on the crystal's structure and ground state.", "In r²SCAN, a gap as narrow as this crystal's is often half the real one, or less."]}, "run_times": {"this_property": ["Our DFT code, r²SCAN single point (16 atoms, 72 k-points): 12 s on 4 vCPUs (AMD EPYC).", "Our DFT code, HSE06 single point with band energies (16 atoms, 98 k-points, bands at 1 k-point): 2.2 min on 16 vCPUs (AMD EPYC).", "Our DFT code, r²SCAN single point with band energies (16 atoms, 98 k-points, bands at 4 k-points): 12 s on 4 vCPUs (AMD EPYC).", "Our DFT code, r²SCAN DFPT Γ-point phonons, permittivity and Born charges with their ground state (16 atoms, 162 k-points, further k-points of its own for the field's response): 1.8 min on 16 vCPUs (AMD EPYC).", "pydefect, finite-size charge corrections, 16 runs: 2 to 5 s each on 4 vCPUs, summing to 51 s.", "Its runs, timed or not, include those on the perfect crystal, and any on an element, but not those behind its hull of competing phases."]}}